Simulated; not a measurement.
{"formula": "NiFeCrO4", "space_group": "P4_122", "property": "orbital make-up of the electronic states", "method": {"name": "r²SCAN+U (U = 2.4 eV on Ni, 2.5 eV on Fe and 1 eV on Cr), with Löwdin's projections of the states", "program": "our DFT code", "known_error": "In our tests on eleven compounds of Cr to Ni, VASP's U, which acts on other orbitals than our DFT code's, gave the d states 1 to 9 points more of the valence edge, in one made the lowest empty state another band's, and moved the d states' centre up by up to 0.4 eV and the anion's p down by up to 0.6 in the five where those were compared, while another choice of orbitals often changes a share by 10 to 60% of itself."}, "notes": ["Our DFT code projects the states on free atoms' orbitals, made orthogonal by Löwdin's method, and our own script averages over energy, so counts and shares are approximate.", "A shell's centre is the mean energy of the middle 80% of its filled states, over all its element's atoms, and its marks are the means around their 10% and 90% points. Its count includes its share of the bonds, so a formally empty shell has one too.", "What a shell has below the lowest energy that is counted, as in the 2s bands of N, O and F, is left out, so its count can be short.", "Energies are from the valence-band top, and states are counted down to −12 eV. A shell may have gaps between its marks, so its centre is a mean and needn't be a level. Weight in a distant band can pull a mark far out, and the centre too.", "The U lowers the filled states of the shell that it acts on and raises the empty ones, so these figures depend on its size.", "The shares of the highest filled and the lowest empty state are means over any states that are degenerate with them. Those within 0.3 eV can differ, since a flatter band nearby can outweigh that state.", "The rest of the states lies in shells that aren't named, such as most elements' outer s, or in no orbital, as between the atoms. Most metals' empty p shells aren't projected on, so their neighbours' counts and shares take in part of that weight.", "The remaining notes are on the crystal's structure and ground state.", "In our tests on oxides, the gap in r²SCAN with a U missed measured ones by 0.5 eV on average, and was about as often too wide as too narrow.", "r²SCAN+U can choose the wrong magnetic order, or give one to a crystal that really has none."], "values": {"filled_shells": {"Ni 3d": {"electrons_per_atom": 8.2, "centre_eV": -2.75, "lower_mark_eV": -5.5, "upper_mark_eV": -1.0}, "Fe 3d": {"electrons_per_atom": 5.7, "centre_eV": -5.7, "lower_mark_eV": -7.1, "upper_mark_eV": -1.8}, "Cr 3d": {"electrons_per_atom": 4.1, "centre_eV": -2.19, "lower_mark_eV": -5.7, "upper_mark_eV": -0.3}, "O 2p": {"electrons_per_atom": 5.1, "centre_eV": -3.57, "lower_mark_eV": -6.1, "upper_mark_eV": -1.1}}, "shares_within_0.3_eV_of_the_valence_band_top_percent": {"Cr 3d": 42, "O 2p": 40, "Ni 3d": 9, "Fe 3d": 5, "the rest": 4}, "shares_within_0.3_eV_of_the_conduction_band_bottom_percent": {"Fe 3d": 76, "Cr 3d": 12, "O 2p": 7, "the rest": 4}, "shares_of_the_highest_filled_state_percent": {"Cr 3d": 51, "O 2p": 39, "Fe 3d": 4, "Ni 3d": 3, "the rest": 3}, "shares_of_the_lowest_empty_state_percent": {"Fe 3d": 78, "Cr 3d": 14, "O 2p": 2, "the rest": 6}}, "structure": {"cell": {"a": 5.879, "c": 8.306}, "sites": [["Ni", "4a", 0, 0.2473, 0], ["Fe", "4c", 0.2515, 0.2515, 0.375], ["Cr", "4b", 0.5, 0.2465, 0], ["O", "8d", 0.0146, 0.2582, 0.7522], ["O", "8d", 0.2585, 0.4859, 0.9886]], "relaxed_in": "r²SCAN+U (U = 2.4 eV on Ni, 2.5 eV on Fe and 1 eV on Cr)", "starting_structure": "a calculated one from the Open Quantum Materials Database"}, "ground_state": {"method": "r²SCAN+U", "program": "our DFT code", "energy_above_hull_meV_per_atom": 0, "magnetic_order": "ferrimagnetic"}, "run_times": {"this_property": ["Our DFT code, r²SCAN+U single point with density of states (28 atoms, 75 k-points, 700-point k-mesh for the density of states, spin-polarised): 2.3 min on 16 vCPUs (AMD EPYC)."]}}